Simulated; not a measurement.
{"formula": "InAl7N8", "space_group": "Cm", "property": "surface energy and band edges", "of": {"face": "(1 1 0)", "terminations": ["2 N, with 2 N at 0.31 Å and 2 Al at 0.84 Å beneath it as cut", "InAl, with 2 Al at 0.43 Å beneath it as cut"]}, "method": {"name": "r²SCAN on a slab", "program": "dft"}, "notes": ["The cut breaks 11.0 Al–N (1.86 to 1.93 Å) and 5.5 In–N (2.08 Å) bonds per nm², for the two new faces together.", "The slab's two sides differ, so its energy and stress are their means, and any pair of numbers is in the order of the terminations.", "The slab is bare and stoichiometric. A learned potential (PET-OMat) chose its cut.", "The remaining notes are on the crystal's structure and ground state.", "The gap in r²SCAN is typically 20 to 30% too narrow, by our tests."], "caution": "Some of these results are doubtful; see the notes after them.", "values": {"mean_surface_energy_J_per_m2": null, "ionisation_energy_eV": null, "electron_affinity_eV": null}, "structure": {"cell": {"a": 10.17, "b": 6.314, "c": 7.463, "beta": 132.77}, "sites": [["In", "2a", 0, 0, 0], ["Al", "2a", 0.0872, 0, 0.6678], ["Al", "2a", 0.5007, 0, 0.0077], ["Al", "2a", 0.5767, 0, 0.6676], ["Al", "4b", 0.2497, 0.2528, 0.5039], ["Al", "4b", 0.3372, 0.2498, 0.1753], ["N", "2a", 0.2086, 0, 0.0022], ["N", "2a", 0.277, 0, 0.6696], ["N", "2a", 0.6919, 0, 0.0059], ["N", "2a", 0.7505, 0, 0.6437], ["N", "4b", 0.0273, 0.2674, 0.1858], ["N", "4b", 0.4389, 0.2528, 0.5055]], "relaxed_in": "r²SCAN", "starting_structure": "an ordered model of a disordered alloy, made by putting other elements into a structure from the Materials Project or the Crystallography Open Database and relaxing it with the learned potential PET-OMat", "slab": {"atoms": 80, "thickness_A": 24.1, "surface_cell": {"a": 5.99, "b": 6.32, "gamma": 74.6}}}, "ground_state": {"method": "r²SCAN", "program": "dft", "energy_above_hull_meV_per_atom": 46, "magnetic_order": "none"}, "notes_on_the_results": {"notes": ["As cut, the slab has an electric field inside, from a polar cut or from charge that passes between its sides, and it wasn't relaxed. Another termination of this face needn't have one. Such a field tilts a slab's levels, and makes its energy depend on its thickness. So its figures are unreliable, and none is given as a value."], "on_the_method": {"known_error": "None applies, since it gives no value."}}, "run_times": {"this_property": ["The learned potential PET-OMat, first guess at the structure, which DFT may not use (16 atoms): 8 s on 4 vCPUs (AMD EPYC).", "The learned potential PET-OMat, screening and relaxations of candidate slabs, 4 runs (at most 128 atoms): from 80 s (1 face) to 6.4 min (14 faces) on 16 vCPUs, summing to 13 min.", "r²SCAN single point, 17 runs: from 11 s (64 atoms, 4 k-points, cell with vacuum) to 4.1 min (80 atoms, 90 k-points, cell with vacuum) on 16 vCPUs (AMD EPYC), summing to 19 min.", "r²SCAN single point, 6 runs: from 11 s (16 atoms, 80 k-points) to 18 s (32 atoms, 9 k-points, cell with vacuum) on 4 vCPUs (AMD EPYC), summing to 83 s.", "r²SCAN relaxation in a fixed cell, 7 runs (cell with vacuum): from 11 s (32 atoms, 9 k-points, 5 steps) to 2.4 min (80 atoms, 42 k-points, 5 steps) on 16 vCPUs (AMD EPYC), summing to 5.0 min.", "r²SCAN single point with band energies, 2 runs (cell with vacuum): 37 s (48 atoms, 16 k-points, bands at 24 k-points) and 58 s (96 atoms, 8 k-points, bands at 17 k-points) on 16 vCPUs (AMD EPYC).", "r²SCAN single point with band energies, 2 runs (16 atoms, bands at 1 k-point): 8 s (32 k-points) and 8 s (45 k-points) on 4 vCPUs (AMD EPYC).", "HSE06 single point (16 atoms, 32 k-points): 21 s on 16 vCPUs (Intel Xeon).", "HSE06 single point, 3 runs (cell with vacuum): from 2.2 min (32 atoms, 9 k-points) to 26 min (48 atoms, 16 k-points) on 16 vCPUs (AMD EPYC), summing to 38 min.", "Together these used 21 vCPU-hours.", "These runs were for 5 cuts of its faces together."]}}